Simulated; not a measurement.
{"formula": "TiTaNiPt", "space_group": "P4mm", "property": "electric field gradients and quadrupole couplings", "method": {"name": "r²SCAN", "program": "our DFT code", "known_error": "These runs use's own PAW data, which differ from the ground state's."}, "notes": ["The gradients are for atoms at rest. Vzz is the tensor's principal value of largest size. A coupling is the size of eQVzz/h, for the isotope's tabulated quadrupole moment Q (Stone, IAEA, INDC(NDS)-0833, 2021).", "Spin–orbit coupling is left out, which can move the gradients at and beside Ta and Pt. In our tests it moved some heavy elements' by next to nothing, and Bi's in Bi₂Se₃ by over half.", "We haven't compared a gradient at Pt with measurement, so the known error doesn't cover it."], "caution": "Some of these results are doubtful; see the notes after them.", "structure": {"cell": {"a": 3.179, "c": 5.928}, "sites": [["Ti", "1a", 0, 0, 0], ["Ta", "1b", 0.5, 0.5, 0.302], ["Ni", "1a", 0, 0, 0.5094], ["Pt", "1b", 0.5, 0.5, 0.7696]], "relaxed_in": "r²SCAN", "starting_structure": "a calculated one from the Alexandria database"}, "values": {"sites": {"Ti": {"Vzz_1e21_V_per_m2": 1.2, "asymmetry": 0.0, "isotope": "49Ti", "quadrupole_coupling_size_MHz": 7.16, "highest_NQR_line_MHz": 1.53}, "Ta": {"Vzz_1e21_V_per_m2": 7.97, "asymmetry": 0.0, "isotope": "181Ta", "quadrupole_coupling_size_MHz": 611, "highest_NQR_line_MHz": 131}, "Ni": {"Vzz_1e21_V_per_m2": -4.06, "asymmetry": 0.0, "isotope": "61Ni", "quadrupole_coupling_size_MHz": 15.9, "highest_NQR_line_MHz": 7.95}, "Pt": {"Vzz_1e21_V_per_m2": -24.9, "asymmetry": 0.0, "Vzz_axis": "along c (towards a neighbouring Ta)"}}}, "ground_state": {"method": "r²SCAN", "program": "our DFT code", "energy_above_hull_meV_per_atom": 102, "magnetic_order": "none"}, "notes_on_the_results": {"notes": ["By Löwdin's projections in our DFT code, Pt's d orbitals hold 8.98 electrons, and dxy + dx²−y² − (dxz + dyz)/2 − dz² is +0.04, with z along the axis of Vzz. These counts move charge from anions to cations, so they compare only between sites with like neighbours, and to about 0.03 electron. A positive imbalance makes Vzz more positive, but uneven p orbitals, which aren't counted, often outweigh it.", "The gradient at Pt is what is left of large parts that cancel.", "The gradient at Ni is less sure than the known error says. In our repeats of gradients over 0.3 × 10²¹ V/m² that passed our other checks, our DFT code's and VASP's sizes differed by over a quarter at 17 of 48 sites of Ni, against 4% of the sites of most other elements.", "At Ti, Ta and Ni, a coarser mesh of k-points may change the gradient by up to a quarter, or by 0.04 × 10²¹ V/m² where it is small."]}, "run_times": {"this_property": ["Our DFT code, r²SCAN single point with electric field gradients (4 atoms, 16,250 k-points): 2.1 min on 4 vCPUs (Intel Xeon).", "Our DFT code, r²SCAN single point with electric field gradients on a coarser k-mesh as a check (4 atoms, 6,498 k-points): 52 s on 4 vCPUs (Intel Xeon).", "Our DFT code, r²SCAN single point (4 atoms, 3,584 k-points): 32 s on 4 vCPUs (AMD EPYC).", "Together these used 14 vCPU-minutes."]}}